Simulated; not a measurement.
{"formula": "Li5MnI8", "space_group": "Cmmm", "property": "orbital make-up of the electronic states", "method": {"name": "r²SCAN+U+rVV10 (U = 1.7 eV on Mn), with Löwdin's projections of the states", "program": "our DFT code", "known_error": "In our tests on eleven compounds of Cr to Ni, VASP's U, which acts on other orbitals than our DFT code's, gave the d states 1 to 9 points more of the valence edge, in one made the lowest empty state another band's, and moved the d states' centre up by up to 0.4 eV and the anion's p down by up to 0.6 in the five where those were compared, while another choice of orbitals often changes a share by 10 to 60% of itself."}, "notes": ["Our DFT code projects the states on free atoms' orbitals, made orthogonal by Löwdin's method, and our own script averages over energy, so counts and shares are approximate.", "A shell's centre is the mean energy of the middle 80% of its filled states, over all its element's atoms, and its marks are the means around their 10% and 90% points. Its count includes its share of the bonds, so a formally empty shell has one too.", "Energies are from the Fermi level, and states are counted down to −12 eV, or −17 for I 5p. A shell may have gaps between its marks, so its centre is a mean and needn't be a level. Weight in a distant band can pull a mark far out, and the centre too.", "The U lowers the filled states of the shell that it acts on and raises the empty ones, so these figures depend on its size.", "Densities of states are of both spins, and are converged to about 5%, except beside narrow peaks and in dips. Those at the Fermi level are averaged over about 0.1 eV, so beside a steep edge they take in its tail.", "The rest of the states lies in shells that aren't named, such as most elements' outer s, or in no orbital, as between the atoms. Most metals' empty p shells aren't projected on, so their neighbours' counts and shares take in part of that weight.", "These states are calculated without spin–orbit coupling, which would split I 5p.", "The remaining notes are on the crystal's structure and ground state.", "r²SCAN+U+rVV10 can choose the wrong magnetic order, or give one to a crystal that really has none."], "caution": "The crystal's structure or ground state is in some doubt; see the notes after the results.", "values": {"filled_shells": {"Mn 3d": {"electrons_per_atom": 5.3, "centre_eV": -4.08, "lower_mark_eV": -4.4, "upper_mark_eV": -2.0}, "I 5p": {"electrons_per_atom": 5.5, "centre_eV": -1.64, "lower_mark_eV": -3.1, "upper_mark_eV": -0.5}}, "states_at_the_fermi_level_per_eV_per_atom": 0.28, "mean_states_per_eV_per_atom_in_ranges_from_the_fermi_level": {"−1.5 to 0 eV": 1.09, "−0.3 to 0 eV": 0.45, "0 to 0.3 eV": 0.22, "0 to 1.5 eV": 0.048}, "shares_at_the_fermi_level_percent": {"I 5p": 90, "Mn 3d": 9, "the rest": 1}, "states_at_the_fermi_level_per_eV_per_atom_of_its_element": {"Mn 3d": 0.35, "I 5p": 0.45}}, "structure": {"cell": {"a": 8.3, "b": 11.992, "c": 8.26}, "sites": [["Li", "2a", 0, 0, 0], ["Li", "8m", 0.25, 0.25, 0.2451], ["Mn", "2d", 0, 0, 0.5], ["I", "4i", 0, 0.2578, 0], ["I", "4j", 0, 0.2461, 0.5], ["I", "8o", 0.2384, 0, 0.2607]], "relaxed_in": "r²SCAN+U+rVV10 (U = 1.7 eV on Mn)", "starting_structure": "a calculated one, made by putting other elements into a structure from the Materials Project or the Crystallography Open Database and relaxing it with the learned potential PET-OMat"}, "ground_state": {"method": "r²SCAN+U+rVV10", "program": "our DFT code", "energy_above_hull_meV_per_atom": 36, "magnetic_order": "ferromagnetic", "kind_of_order_is_decided_in_this_method": false}, "notes_on_the_results": {"notes": ["Within 1.5 eV of the Fermi level the density of states, per eV and atom and averaged over about 0.1 eV, is highest (1.34) at −0.65 eV. It stays above half of that from −2.33 to −0.28 eV, which reaches beyond those 1.5 eV. Within 1.5 eV of the Fermi level it is lowest (0.000) at the upper end of that range.", "The remaining notes are on the crystal's structure and ground state.", "The magnetic order is undecided, since the lowest states are too close to rank with confidence.", "The electrons with a U may settle in several states, and this is the lowest that a search found in this cell.", "The crystal comes out as a metal with its U, which suits insulators: a U favours moments, and an order of charges or orbitals that would open a gap can be missed.", "Spin–orbit coupling takes the ground state's density of states at the Fermi level from 0.28 to 0.38 per eV per atom."]}, "run_times": {"this_property": ["Our DFT code, r²SCAN+U+rVV10 single point with density of states (14 atoms, 5×5×5 k-mesh, 800-point k-mesh for the density of states, spin-polarised): 1.9 min on 16 vCPUs (Intel Xeon)."]}}